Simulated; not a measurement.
{"formula": "Cu(O2)F", "space_group": "C222_1", "property": "relaxed structure and formation energy", "method": {"name": "r²SCAN+rVV10", "program": "dft", "known_error": "On layered crystals in our tests, it missed measured formation enthalpies by 0.08 eV per atom and volumes by 1.9% on average. Its competing phases and elements may have used any of our builds. Put on one zero, their energies agreed within 0.13 meV per atom in nine of ten, but about one magnetic run in fifty ended in another state."}, "notes": ["The hull is built from a list of measured and predicted phases of these elements, in the same method. Most of those were relaxed by a learned potential and then loosely by DFT, which in a few left the potential's cell as it was.", "In our tests the cohesive energies of 22 transition metals missed by 0.4 eV per atom on average, and a compound carries its elements' errors in proportion.", "The states at the Fermi level are averaged over about 0.1 eV.", "The formation energy is relative to fcc Cu, O₂ molecules and F₂ molecules.", "r²SCAN+rVV10 puts Cu's and Ag's filled d levels too high, so such a compound's gap is typically 0.8 to 1.5 eV too narrow, and can close."], "caution": "Some of these results are doubtful; see the notes after them.", "structure": {"cell": {"a": 6.263, "b": 5.737, "c": 4.546}, "sites": [["Cu", "4a", 0.2145, 0, 0], ["O", "8c", 0.1026, 0.3639, 0.7719], ["F", "4b", 0, 0.1224, 0.25]], "relaxed_in": "r²SCAN+rVV10", "before_relaxation": {"source": "a calculated one from the Alexandria database", "space_group": "C222_1", "cell": {"a": 6.44, "b": 8.176, "c": 3.945}, "sites": [["Cu", "4a", 0.2162, 0, 0], ["O", "8c", 0.0998, 0.3865, 0.7808], ["F", "4b", 0, 0.1084, 0.25]]}}, "values": {"formation_energy_eV_per_atom": -0.797, "energy_above_hull_meV_per_atom": 129, "cohesive_energy_eV_per_atom": 3.48, "band_gap_eV": 0.0, "states_at_fermi_level_per_eV_per_atom": 0.12, "unenhanced_sommerfeld_coefficient_mJ_per_K2_per_mol_of_atoms": 0.28, "density_g_per_cm3": 4.66, "volume_Å3_per_atom": 10.21, "magnetic_order": "none", "dimensions_of_bonding": 3, "is_polar": false, "nearest_neighbours_Å": {"O–O": 1.3, "Cu–O": 1.86, "Cu–F": 1.89}, "neighbours": {"Cu": "4 O (2 at 1.86 and 2 at 2.43 Å) and 2 F at 1.89 Å [2 more O at 2.76 Å]", "O": "1 O at 1.30 Å and 2 Cu at 1.86 and 2.43 Å", "F": "2 Cu at 1.89 Å (137° apart)"}, "shortest_distances_of_other_pairs_Å": {"Cu–Cu": 3.52}, "lowest_mixture_of_other_formulas": [{"formula": "Cu2OF2", "space_group": "C2/c", "share_of_atoms": 0.625, "formation_energy_eV_per_atom": -1.44, "structure_is_from": "our own calculations"}, {"formula": "O2", "space_group": "C2/m", "share_of_atoms": 0.375, "formation_energy_eV_per_atom": -0.068, "structure_is_from": "the Materials Project"}], "energy_above_that_mixture_meV_per_atom": 129}, "notes_on_the_results": {"notes": ["DFT reaches this structure both by itself and after a learned potential has taken the relaxation's first steps. No distortion of lower symmetry was looked for, except any that an order of spins or orbitals brings, so the crystal may be unstable against one.", "The crystal's relaxation moved far from the starting structure.", "Through its 4 O and 2 F, Cu shares corners with 6 Cu (Cu–F/O–Cu 118 to 137°).", "The crystal's strongest bonds, judged by their lengths, formed layers before its relaxation, and now form a three-dimensional network. A bond that joins them, Cu–O, has shortened from 3.36 to 2.43 Å.", "Another structure of this formula, one from the Materials Project in space group Pmn2_1, lies 8 meV per atom below the crystal. That structure has a formation energy of −0.804 eV per atom and 10.1 Å³ per atom, and is listed with 8 atoms in its primitive cell. On its own mesh of k-points, that structure's gap is 0.2 eV in r²SCAN+rVV10 (a full calculation may find another magnetic order, and a gap that differs by about 1 eV).", "No lower state came from starting with parallel or opposed spins.", "It has no gap, as the valence and conduction bands overlap, by at least 0.34 eV."]}, "run_times": {"relaxation_and_ground_state": ["The learned potential PET-MAD, first guess at the structure, which DFT may not use (8 atoms): 12 s on 4 vCPUs (Intel Xeon).", "r²SCAN+rVV10 single point, 9 runs: from 7 s (8 atoms, 240 k-points, light settings) to 24 s (16 atoms, 120 k-points, spin-polarised, light settings) on 4 vCPUs, summing to 2.4 min.", "r²SCAN+rVV10 single point, 2 runs (16 atoms, 128 k-points, spin-polarised, light settings): 10 to 12 s each on 16 vCPUs (AMD EPYC).", "r²SCAN+rVV10 relaxation, 3 runs (8 atoms): from 9 s (192 k-points, 2 steps) to 34 s (216 k-points, 15 steps) on 4 vCPUs (AMD EPYC), summing to 67 s.", "r²SCAN+rVV10 relaxation, 2 runs (8 atoms): 15 s (500 k-points, 6 steps) and 21 s (1,152 k-points, 5 steps) on 16 vCPUs (AMD EPYC).", "r²SCAN+rVV10 single point with band energies, 2 runs (8 atoms, 600 k-points): 11 s (bands at 406 k-points) and 17 s (bands at 1,341 k-points) on 16 vCPUs (AMD EPYC).", "r²SCAN+rVV10 single point with band energies, 2 runs (8 atoms, 600 k-points): 14 s (bands at 11 k-points) and 14 s (bands at 7 k-points) on 4 vCPUs (AMD EPYC).", "Together these used 40 vCPU-minutes."]}}